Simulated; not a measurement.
{"formula": "MoB2", "space_group": "P6_3/mmc", "property": "orbital make-up of the electronic states", "method": {"name": "r²SCAN, with Löwdin's projections of the states", "program": "our DFT code", "known_error": "In our tests on 61 crystals, our DFT code and VASP agreed within 0.05 eV on a centre and 1 point on a share nine times in ten, but another choice of orbitals often changes a share by 10 to 60% of itself, and typically moves a centre by 0.1 eV, or by 0.3 for an early metal's d and 0.7 for a metal's p."}, "notes": ["Our DFT code projects the states on free atoms' orbitals, made orthogonal by Löwdin's method, and our own script averages over energy, so counts and shares are approximate.", "A shell's centre is the mean energy of the middle 80% of its filled states, over all its element's atoms, and its marks are the means around their 10% and 90% points. Its count includes its share of the bonds, so a formally empty shell has one too.", "Energies are from the Fermi level, and states are counted down to −17 eV. A shell may have gaps between its marks, so its centre is a mean and needn't be a level. Weight in a distant band can pull a mark far out, and the centre too.", "Densities of states are of both spins, and are converged to about 5%, except beside narrow peaks and in dips. Those at the Fermi level are averaged over about 0.1 eV, so beside a steep edge they take in its tail.", "The rest of the states lies in shells that aren't named, such as most elements' outer s, or in no orbital, as between the atoms. Most metals' empty p shells aren't projected on, so their neighbours' counts and shares take in part of that weight."], "values": {"filled_shells": {"Mo 4d": {"electrons_per_atom": 5.1, "centre_eV": -3.9, "lower_mark_eV": -8.5, "upper_mark_eV": -0.8}, "B 2p": {"electrons_per_atom": 2.4, "centre_eV": -5.66, "lower_mark_eV": -10.5, "upper_mark_eV": -2.6}}, "states_at_the_fermi_level_per_eV_per_atom": 0.24, "mean_states_per_eV_per_atom_in_ranges_from_the_fermi_level": {"−1.5 to 0 eV": 0.22, "−0.3 to 0 eV": 0.29, "0 to 0.3 eV": 0.22, "0 to 1.5 eV": 0.31}, "shares_at_the_fermi_level_percent": {"Mo 4d": 83, "B 2p": 14, "the rest": 2}, "states_at_the_fermi_level_per_eV_per_atom_of_its_element": {"Mo 4d": 0.6, "B 2p": 0.052}}, "structure": {"cell": {"a": 3.014, "c": 13.918}, "sites": [["Mo", "4f", "1/3", "2/3", 0.6364], ["B", "2b", 0, 0, 0.25], ["B", "2c", "1/3", "2/3", 0.25], ["B", "4f", "1/3", "2/3", 0.0228]], "relaxed_in": "r²SCAN", "starting_structure": "a calculated one from the Alexandria database"}, "ground_state": {"method": "r²SCAN", "program": "our DFT code", "energy_above_hull_meV_per_atom": 0, "magnetic_order": "none"}, "notes_on_the_results": {"notes": ["Within 1.5 eV of the Fermi level the density of states, per eV and atom and averaged over about 0.1 eV, is highest (0.39) at the upper end of that range. Within 1.5 eV of the Fermi level it is lowest (0.13) at the lower end of that range."]}, "run_times": {"this_property": ["Our DFT code, r²SCAN single point with density of states (12 atoms, 588 k-points, 3,125-point k-mesh for the density of states): 10 s on 16 vCPUs (AMD EPYC)."]}}